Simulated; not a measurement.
{"title": "HF turning OH into H₂O, with H₂O as the proton's relay, on aminated monoclinic HfO₂(001), with 3.8 bridging NH₂ and 3.8 bridging OH per nm²", "sort": "an anion's removal by an acid", "process": "chemical etching, by neutral molecules or atoms in a vacuum, with no ions, light or solvent", "equation": "*Hf + *OH + HF(g) + H₂O(g) → *Hf–F + H₂O(g) + H₂O(g)", "notation": "A star marks an atom that is bound to the rest of the solid, a dot a dangling bond, and (g) one molecule or atom in the gas.", "surface": "aminated monoclinic HfO₂(001), with 3.8 bridging NH₂ and 3.8 bridging OH per nm².", "molecules": ["HF, hydrogen fluoride", "H₂O, water"], "series": [{"series": "A molecule parts over two of the surface's atoms (the proton's relay: H₂O; the surface: aminated monoclinic HfO₂(001), with 3.8 bridging NH₂ and 3.8 bridging OH per nm²; the atoms to which its halves are drawn: Hf and OH)", "what_changes": "the etchant", "here": "HF"}, {"series": "A molecule parts over two of the surface's atoms (the etchant: HF; the surface: aminated monoclinic HfO₂(001), with 3.8 bridging NH₂ and 3.8 bridging OH per nm²; the atoms to which its halves are drawn: Hf and OH)", "what_changes": "the proton's relay", "here": "H₂O"}, {"series": "A molecule parts over two of the surface's atoms (the etchant: HF; the proton's relay: H₂O; the atoms to which its halves are drawn: a cation and OH)", "what_changes": "the surface and its site", "here": "aminated monoclinic HfO₂(001), with 3.8 bridging NH₂ and 3.8 bridging OH per nm²; Hf and OH"}], "method": {"slab": "The slab was cut from the bulk crystal, with 4 trilayers, of which the lowest is held. NH₃ was split on it, at places that were sought with the learned potential PET-MAD and ranked in r²SCAN+rVV10. Its back has the same ending, which is held too. For this record DFT relaxed all but the 40 held atoms of the slab's 128 (Hf₃₂N₈H₂₄O₆₄), in a periodic cell of 10.18 by 10.37 Å at 90° (1.06 nm²) that is 27.5 Å high.", "dft": "Plane-wave PAW DFT, with a cutoff of 570 eV (around which the plane waves fade out), the Γ point alone, Gaussian smearing of 0.01 eV and a dipole correction. Each gas is one molecule in a box, at the same cutoff. Structures were converged on r²SCAN+rVV10's own forces, to 0.03 eV/Å unless a doubt says otherwise, by our optimiser, in which a learned potential only chooses the next point. Each energy is then a single point with a search for lower electronic states, magnetic ones included. The values in HSE06-D3(BJ), rev-vdW-DF2, RPBE and ωB97M-V are such single points on r²SCAN+rVV10's structures, and not those methods' own minima or saddles. RPBE has no dispersion term, so can put a state that dispersion binds, as it does a large adsorbed molecule, far too high.", "search": "Paths were searched with the potential PET-MAD (PET-MAD-S 1.6, learned from r²SCAN without spin), with D3(BJ) added. From 4 choices of reacting atoms it relaxed 159 poses with the bonds half made, tried to climb from 11 of them to saddles, and drove the bonds from 16 other starts, and found 17 paths, repeats included. The choices were of these sorts: over two bonded atoms; over two atoms that aren't bonded. 5 of the lowest paths were then tried in DFT. The record gives one that runs downhill from the gas if there is one, and otherwise the lowest, preferring those without side reactions. Each saddle has a negative curvature in DFT, and was followed down on both sides. A lower path, or another reaction altogether, may exist. Any barrier between the gas and the path's start wasn't searched for in DFT. Beside those counts, a second search from 29 new starts, with another learned potential, offered DFT two further paths. The path that is given came from it. The lowest product was also sought by a second search, from new starts. DFT also relaxed an adsorbed form that was built from a like step's. That gave the adsorbed complex.", "zero_point_terms": "They are harmonic, from the vibrations of 17 atoms at and around the reacting bonds, with all the others held.", "warnings": "The optimiser's points go through the program's interface for dynamics, which can warn of a trajectory's energy whenever the search jumps to an unrelated structure. A real change of electronic state at a given structure shows against its single point, and is then listed as a doubt."}, "known_errors": ["This sort of step hasn't been checked against measurements. Where 17 saddles from the same search were set against experiments, mostly for small molecules on silicon and metals, r²SCAN+rVV10's energy from the gas was off by 0.38 eV on average (70% of their mean size), and too low in 16.", "In a random 44 steps with a whole barrier, a harder search from another seed moved that by a mean 0.04 eV (3%), and lowered no highest saddle by over 0.05 eV, but in two it found only a barrier 0.3 or 0.5 eV (5 or 48%) higher. Of eight with a partial or stray path, it lowered one by 1.05 eV (75% of those barriers' mean). Of 11 with no barrier, it gave a saddle in one. ", "Energies are electronic ones, extrapolated to no smearing, with no zero-point, thermal or entropy terms and no spin–orbit coupling. They hold for this slab and coverage, and the slab's size wasn't varied for this case."], "doubts": ["Some of these results are doubtful; see the notes after them."], "reacting_bonds": {"mechanism_searched": "The molecule's F goes to Hf. Its H goes to OH, which leaves as H₂O. The proton goes by way of H₂O, which takes it and gives up one of its own.", "site_and_mechanism": "over two bonded atoms", "bonds_to_form": ["Hf101–F129", "O131–H130", "O107–H132"], "bonds_to_break": ["F129–H130", "O131–H132"], "bonds_free_to_break_or_stay": ["O107–Hf100", "O107–Hf101"]}, "outcome": "One saddle was found on the path. The step's largest rise is from the path's end to the products apart. No H₂O forms on this path, since its O passes an old proton on as it takes the new one, so the path only splits the acid. Once what leaves is taken away, F129 moves by 2.6 Å and bonds to Hf100. No path with both motions was calculated, and one may rise higher.", "values": [{"quantity": "barrier, on a path that forms no H₂O", "definition": "The energy of the saddle less that of the adsorbed complex. The path itself starts 0.07 eV above the latter, and no barrier between those two was calculated.", "eV": {"r²SCAN+rVV10": 0.16, "HSE06-D3(BJ)": 0.27, "rev-vdW-DF2": 0.16, "RPBE": 0.26, "ωB97M-V": 0.38}, "agreement": "The slab's 4 methods with dispersion span 0.22 eV, or 138% of r²SCAN+rVV10's value.", "zero_point_term_to_add_eV": {"r²SCAN+rVV10": -0.11}}, {"quantity": "saddle's energy from the gas, on a path that forms no H₂O", "definition": "The energy of the saddle less that of the reactants apart. It's negative where the saddle lies below the gas's level.", "eV": {"r²SCAN+rVV10": -1.17, "HSE06-D3(BJ)": -0.91, "rev-vdW-DF2": -0.94, "RPBE": -0.03, "ωB97M-V": -0.86}, "agreement": "The slab's 4 methods with dispersion agree on the sign, and span 0.31 eV, or 26% of r²SCAN+rVV10's value.", "zero_point_term_to_add_eV": {"r²SCAN+rVV10": 0.08}}, {"quantity": "reverse barrier, with further reactions", "definition": "The energy of the saddle less that of the path's end. It isn't that of the equation as written, since other bonds have changed too (in the path's end, H110–O116 formed, and O107–H110 parted).", "eV": {"r²SCAN+rVV10": 0.82, "HSE06-D3(BJ)": 0.9, "rev-vdW-DF2": 0.73, "RPBE": 0.87, "ωB97M-V": 1.06}, "agreement": "The slab's 4 methods with dispersion span 0.33 eV, or 40% of r²SCAN+rVV10's value.", "zero_point_term_to_add_eV": {"r²SCAN+rVV10": -0.11}}, {"quantity": "largest rise, with further reactions", "definition": "Each method's own largest rise from one state to a later one, between the reactants and the products, among the states that it calculated. In r²SCAN+rVV10 it's from the path's end to the products apart. It isn't that of the equation as written, since other bonds have changed too (in the path's end, H110–O116 formed, and O107–H110 parted).", "eV": {"r²SCAN+rVV10": 1.67, "HSE06-D3(BJ)": 1.55, "rev-vdW-DF2": 1.39, "RPBE": 0.4, "ωB97M-V": 1.63}, "agreement": "The slab's 4 methods with dispersion span 0.28 eV, or 17% of r²SCAN+rVV10's value.", "zero_point_term_to_add_eV": {"r²SCAN+rVV10": -0.19}}, {"quantity": "adsorption energy", "definition": "The energy of the adsorbed complex less that of the reactants apart. It's negative where the gas binds, before it reacts. Only places near the reacting sites were searched.", "eV": {"r²SCAN+rVV10": -1.32, "HSE06-D3(BJ)": -1.17, "rev-vdW-DF2": -1.1, "RPBE": -0.29, "ωB97M-V": -1.24}, "agreement": "The slab's 4 methods with dispersion agree on the sign, and span 0.22 eV, or 17% of r²SCAN+rVV10's value. RPBE, without dispersion, has the same sign as r²SCAN+rVV10.", "zero_point_term_to_add_eV": {"r²SCAN+rVV10": 0.18}}, {"quantity": "reaction energy", "definition": "The energy of the products apart less that of the reactants apart. It's negative where the step releases energy. The surface after was relaxed from this path's end, and may not be in its lowest form.", "eV": {"r²SCAN+rVV10": -0.32, "HSE06-D3(BJ)": -0.25, "rev-vdW-DF2": -0.28, "RPBE": -0.5, "ωB97M-V": -0.29}, "agreement": "The slab's 4 methods with dispersion agree on the sign, and span 0.07 eV, or 22% of r²SCAN+rVV10's value. RPBE, without dispersion, has the same sign as r²SCAN+rVV10.", "zero_point_term_to_add_eV": {"r²SCAN+rVV10": 0.0}}, {"quantity": "reaction energy before anything leaves, with further reactions", "definition": "The energy of the path's end less that of the reactants apart. It isn't that of the equation as written, since other bonds have changed too (in the path's end, H110–O116 formed, and O107–H110 parted).", "eV": {"r²SCAN+rVV10": -1.98, "HSE06-D3(BJ)": -1.81, "rev-vdW-DF2": -1.67, "RPBE": -0.9, "ωB97M-V": -1.92}, "agreement": "The slab's 4 methods with dispersion agree on the sign, and span 0.31 eV, or 16% of r²SCAN+rVV10's value. RPBE, without dispersion, has the same sign as r²SCAN+rVV10.", "zero_point_term_to_add_eV": {"r²SCAN+rVV10": 0.19}}, {"quantity": "desorption energy of what leaves, with further reactions", "definition": "The energy of the products apart less that of the path's end. It includes the surface's relaxation afterwards, and no barrier to it was searched for. It isn't that of the equation as written, since other bonds have changed too (in the path's end, H110–O116 formed, and O107–H110 parted).", "eV": {"r²SCAN+rVV10": 1.67, "HSE06-D3(BJ)": 1.55, "rev-vdW-DF2": 1.39, "RPBE": 0.4, "ωB97M-V": 1.63}, "agreement": "The slab's 4 methods with dispersion agree on the sign, and span 0.28 eV, or 17% of r²SCAN+rVV10's value. RPBE, without dispersion, has the same sign as r²SCAN+rVV10.", "zero_point_term_to_add_eV": {"r²SCAN+rVV10": -0.19}}], "notes": ["A separate search over sites and conformers found no product of this equation alone that lies more than 0.05 eV below this path's."], "states": {"about": "All of these are r²SCAN+rVV10's, unless a key names another method. An atom's number is its place in the cell, and a bonded neighbour is any atom within about 1.3 times the sum of the covalent radii, which at a saddle can be a mere contact. Energies count from the surface before the step, with any arriving gas far away. An imaginary wavenumber is from DFT's curvature along a direction that the optimiser's model gave, so its size is a lower limit. Stiff vibrations are the harmonic ones above 1300 cm⁻¹, of the atoms around the reacting bonds alone. A slab's gap and edges are those of the whole thin slab at its k-points, surface states and underside included, so they aren't the material's own. Where a molecule has no bound empty level, its LUMO is a state of its box. The dipole is the whole cell's, and is positive where its positive end is on top.", "in_order": [{"state": "the surface before the step", "is": "a minimum", "lengths_Å": {"O107–Hf100": 2.17, "O107–Hf101": 2.14}, "stiff_vibrations_per_cm": [1563, 3123, 3501, 3581], "bonded_neighbours_Å": {"Hf100": "O113 2.02, O96 2.05, O107 2.17, O91 2.20, O84 2.22, O85 2.27, N119 2.30", "Hf101": "O114 1.98, O89 2.05, O95 2.06, O107 2.14, O88 2.20, N117 2.20", "O107": "H110 0.99, Hf101 2.14, Hf100 2.17"}, "bader_charges_e": {"Hf100": 2.7, "Hf101": 2.66, "O107": -1.34}, "gap_eV": {"r²SCAN+rVV10": 4.27, "HSE06-D3(BJ)": 5.37}, "band_edges_from_the_vacuum_eV": {"r²SCAN+rVV10": {"highest_filled": -6.02, "lowest_empty": -1.75}, "HSE06-D3(BJ)": {"highest_filled": -6.7, "lowest_empty": -1.33}}, "dipole_e_Å": -0.01}, {"state": "the first arriving gas", "is": "a molecule of HF", "lengths_Å": {"F129–H130": 0.92}, "stiff_vibrations_per_cm": [4095], "bonded_neighbours_Å": {"F129": "H130 0.92", "H130": "F129 0.92"}, "bader_charges_e": {"F129": -0.72, "H130": 0.72}, "homo_lumo_gap_eV": {"r²SCAN+rVV10": 9.73, "HSE06-D3(BJ)": 10.74}}, {"state": "the second arriving gas", "is": "a molecule of H₂O", "lengths_Å": {"O131–H132": 0.96}, "stiff_vibrations_per_cm": [1643, 3811, 3912], "bonded_neighbours_Å": {"O131": "H132 0.96, H133 0.96", "H132": "O131 0.96"}, "bader_charges_e": {"O131": -1.14, "H132": 0.57}, "homo_lumo_gap_eV": {"r²SCAN+rVV10": 7.22, "HSE06-D3(BJ)": 7.97}}, {"state": "the adsorbed complex", "is": "a minimum off the path, the lowest that was found with the gas whole, which may lie at another site", "energy_eV": -1.32, "lengths_Å": {"O131–H130": 1.69, "F129–H130": 0.95, "O131–H132": 1.01, "O131–Hf104": 2.51, "H132–O113": 1.71}, "stiff_vibrations_per_cm": [1552, 1617, 2970, 3082, 3507, 3528, 3593, 3823], "bonded_neighbours_Å": {"Hf104": "O115 1.99, O96 2.08, O92 2.09, O108 2.15, O87 2.22, O131 2.51, N120 2.20", "O113": "Hf103 2.03, Hf100 2.06", "F129": "H130 0.95", "H130": "F129 0.95", "O131": "H133 0.96, H132 1.01, Hf104 2.51", "H132": "O131 1.01"}, "bader_charges_e": {"Hf104": 2.68, "O113": -1.32, "F129": -0.78, "H130": 0.73, "O131": -1.24, "H132": 0.64, "sum over the atoms from the gas": -0.03}, "gap_eV": {"r²SCAN+rVV10": 4.25, "HSE06-D3(BJ)": 5.35}, "dipole_e_Å": -0.06, "other_bonds_since_the_reactants": "Hf104–O131 formed"}, {"state": "the path's start", "is": "a minimum", "energy_eV": -1.26, "lengths_Å": {"Hf101–F129": 2.37, "O131–H130": 1.41, "O107–H132": 1.74, "F129–H130": 1.01, "O131–H132": 1.0, "O107–Hf100": 2.18, "O107–Hf101": 2.21}}, {"state": "the saddle", "is": "a saddle", "energy_eV": -1.17, "lengths_Å": {"Hf101–F129": 2.2, "O131–H130": 1.13, "O107–H132": 1.32, "F129–H130": 1.23, "O131–H132": 1.13, "O107–Hf100": 2.22, "O107–Hf101": 2.27}, "angles_deg": {"H130–F129–Hf101": 112, "O107–Hf101–F129": 74, "F129–H130–O131": 161, "H132–O131–H130": 88, "O131–H132–O107": 160, "Hf100–O107–H132": 108, "Hf101–O107–H132": 102}, "imaginary_wavenumber_per_cm": 598, "bonded_neighbours_Å": {"Hf100": "O113 2.01, O96 2.05, O85 2.20, O91 2.21, O84 2.21, O107 2.22, N119 2.30", "Hf101": "O114 1.97, O95 2.06, O89 2.13, O88 2.25, O107 2.27, F129 2.20, N117 2.23", "O107": "H110 1.03, Hf100 2.22, Hf101 2.27", "F129": "H130 1.23, Hf101 2.20", "H130": "O131 1.13, F129 1.23", "O131": "H133 0.96, H130 1.13, H132 1.13", "H132": "O131 1.13"}, "bader_charges_e": {"Hf100": 2.69, "Hf101": 2.7, "O107": -1.33, "F129": -0.78, "H130": 0.68, "O131": -1.2, "H132": 0.63}, "gap_eV": {"r²SCAN+rVV10": 4.25, "HSE06-D3(BJ)": 5.35}, "dipole_e_Å": 0.12}, {"state": "the path's end", "is": "a minimum", "energy_eV": -1.98, "lengths_Å": {"Hf101–F129": 2.08, "O131–H130": 0.98, "O107–H132": 0.98, "F129–H130": 1.66, "O131–H132": 1.85, "O107–Hf100": 2.1, "O107–Hf101": 2.2}, "stiff_vibrations_per_cm": [1563, 1629, 3390, 3495, 3514, 3577, 3713, 3873], "bonded_neighbours_Å": {"Hf100": "O113 2.02, O96 2.06, O107 2.10, O84 2.19, O91 2.22, O85 2.24, N119 2.34", "Hf101": "O114 2.00, O95 2.10, O89 2.16, O107 2.20, O88 2.31, F129 2.08, N117 2.24", "O107": "H132 0.98, Hf100 2.10, Hf101 2.20", "F129": "Hf101 2.08", "H130": "O131 0.98", "O131": "H133 0.96, H130 0.98", "H132": "O107 0.98"}, "bader_charges_e": {"Hf100": 2.7, "Hf101": 2.73, "O107": -1.31, "F129": -0.79, "H130": 0.64, "O131": -1.22, "H132": 0.6}, "gap_eV": {"r²SCAN+rVV10": 4.22, "HSE06-D3(BJ)": 5.32}, "dipole_e_Å": 0.07, "other_bonds_since_the_reactants": "H110–O116 formed, and O107–H110 parted"}, {"state": "the surface after the step", "is": "a minimum", "lengths_Å": {"Hf101–F129": 2.11}, "stiff_vibrations_per_cm": [1563, 3503, 3580], "bonded_neighbours_Å": {"Hf100": "O113 2.00, O96 2.05, O91 2.19, O84 2.22, O85 2.22, F129 2.15, N119 2.26", "Hf101": "O114 1.96, O95 2.04, O89 2.06, O88 2.17, F129 2.11, N117 2.20", "F129": "Hf101 2.11, Hf100 2.15"}, "bader_charges_e": {"Hf100": 2.71, "Hf101": 2.67, "F129": -0.8}, "gap_eV": {"r²SCAN+rVV10": 4.21, "HSE06-D3(BJ)": 5.3}, "band_edges_from_the_vacuum_eV": {"r²SCAN+rVV10": {"highest_filled": -5.98, "lowest_empty": -1.77}, "HSE06-D3(BJ)": {"highest_filled": -6.65, "lowest_empty": -1.35}}, "dipole_e_Å": -0.02, "other_bonds_since_the_reactants": "Hf100–F129 formed"}, {"state": "the first leaving gas", "is": "a molecule of H₂O", "lengths_Å": {"O107–H132": 0.96}, "stiff_vibrations_per_cm": [1641, 3812, 3913], "bonded_neighbours_Å": {"O107": "H132 0.96, H110 0.96", "H132": "O107 0.96"}, "bader_charges_e": {"O107": -1.14, "H132": 0.57}, "homo_lumo_gap_eV": {"r²SCAN+rVV10": 7.22, "HSE06-D3(BJ)": 7.97}}, {"state": "the second leaving gas", "is": "a molecule of H₂O", "lengths_Å": {"O131–H130": 0.96}, "stiff_vibrations_per_cm": [1642, 3811, 3914], "bonded_neighbours_Å": {"H130": "O131 0.96", "O131": "H133 0.96, H130 0.96"}, "bader_charges_e": {"H130": 0.57, "O131": -1.14}, "homo_lumo_gap_eV": {"r²SCAN+rVV10": 7.22, "HSE06-D3(BJ)": 7.97}}]}, "structures": {"about": "Positions in Å of the reacting groups and the atoms that hold them, with the vacuum along +z. The minima and saddles are r²SCAN+rVV10's. The slab is periodic in its plane, so two bonded atoms may be printed a cell apart.", "the path's start": "O84 0.89 8.67 14.06; O85 2.71 6.46 14.61; O88 -2.38 11.66 14.63; O89 -1.89 9.15 14.96; O91 3.19 9.12 14.89; O95 -0.12 12.15 15.71; O96 -0.11 6.98 15.76; Hf100 1.70 7.91 15.97; Hf101 -1.36 10.63 16.34; O107 0.53 9.57 16.77; H110 1.17 10.33 16.95; O113 2.32 6.38 17.14; O114 -2.92 11.57 17.11; O116 2.29 11.54 17.11; N117 -2.15 9.00 17.61; N119 3.03 8.97 17.53; F129 -0.56 11.52 18.38; H130 -0.13 10.80 18.95; O131 0.46 9.61 19.42; H132 0.48 9.27 18.48; H133 -0.17 9.07 19.90", "the saddle": "O84 0.88 8.68 14.09; O85 2.71 6.46 14.61; O88 -2.39 11.67 14.64; O89 -1.89 9.16 14.98; O91 3.20 9.11 14.88; O95 -0.12 12.13 15.68; O96 -0.10 6.97 15.78; Hf100 1.72 7.88 15.97; Hf101 -1.39 10.67 16.39; O107 0.55 9.56 16.83; H110 1.19 10.35 16.91; O113 2.33 6.36 17.14; O114 -2.99 11.56 17.11; O116 2.26 11.51 17.09; N117 -2.17 8.98 17.62; N119 3.04 8.95 17.52; F129 -0.63 11.48 18.29; H130 -0.10 10.60 18.97; O131 0.43 9.64 19.25; H132 0.49 9.40 18.14; H133 -0.22 9.06 19.66", "the path's end": "O84 0.87 8.70 14.09; O85 2.73 6.47 14.59; O88 -2.38 11.66 14.65; O89 -1.88 9.14 14.99; O91 3.21 9.11 14.89; O95 -0.08 12.13 15.65; O96 -0.07 6.86 15.67; Hf100 1.69 7.90 15.96; Hf101 -1.33 10.64 16.44; O107 0.41 9.34 16.79; H110 1.53 11.19 17.68; O113 2.33 6.38 17.13; O114 -2.98 11.54 17.10; O116 2.27 11.61 17.23; N117 -2.25 9.00 17.65; N119 2.99 9.00 17.56; F129 -0.46 11.40 18.17; H130 0.10 10.36 19.34; O131 0.68 9.61 19.58; H132 0.50 9.31 17.77; H133 0.20 9.09 20.23"}, "notes_on_the_results": {"doubts": ["By the path's end, H110–O116 formed, and O107–H110 parted too. The equation doesn't show that, and the energies include it.", "One of the adsorbed forms that were tried reacted as DFT relaxed it, by this step or another, so there may be a way with no barrier.", "In the adsorbed complex, from which the barrier counts, the gas is bonded to Hf104 and not to the reacting site. It binds there by 1.32 eV in r²SCAN+rVV10, so much of that value may be its release, and not the reaction's own barrier."]}, "run_times": ["search for the step's paths with the learned potential PET-MAD and D3(BJ) (133 atoms): 5,815 s on 16 vCPUs (AMD EPYC).", "starts for a second search with the learned potential PET-MAD and D3(BJ) (133 atoms): 520 s on 8 vCPUs (AMD EPYC).", "searches for saddles and their ends with a learned potential, and not DFT (133 atoms): 91 s on one shared H100.", "single points on a second search's paths with the learned potential PET-MAD and D3(BJ) (133 atoms): 263 s on 4 vCPUs (AMD EPYC).", "r²SCAN+rVV10 relaxation, with the learned potential PET-MAD choosing the steps, 8 runs (127 to 133 atoms): 44 to 208 s each on 16 vCPUs (AMD EPYC, AMD EPYC 9755, Intel Xeon).", "r²SCAN+rVV10 single point, with a search for lower electronic states, 11 runs (127 to 133 atoms): 92 to 1,233 s each on 16 vCPUs (AMD EPYC, AMD EPYC 9755, Intel Xeon, Intel Xeon 6975P-C).", "r²SCAN+rVV10 relaxation of a molecule in the DFT code, with the learned potential PET-MAD choosing the steps, 4 runs (2 to 3 atoms): 11 to 29 s each on 8 vCPUs (AMD EPYC, Intel Xeon).", "r²SCAN+rVV10 single point of a molecule in the DFT code, with a search for lower electronic states, 4 runs (2 to 3 atoms): 12 to 25 s each on 8 vCPUs (AMD EPYC, Intel Xeon).", "r²SCAN+rVV10 search for saddles and their ends in the DFT code, with the learned potential PET-MAD choosing the steps (133 atoms): 1,059 s on 16 vCPUs (AMD EPYC).", "search for the lowest product with the learned potential PET-MAD and D3(BJ), 2 runs (130 to 133 atoms): 343 to 568 s each on 16 vCPUs (AMD EPYC).", "first guesses at the step's saddles with the learned potential PET-MAD and D3(BJ) (130 atoms): 349 s on 16 vCPUs (AMD EPYC).", "relaxations with a learned potential, and not DFT (127 atoms): 34 s on one shared H100.", "checks of the proposed structures with the learned potential PET-MAD and D3(BJ) (130 atoms): 43 s on 8 vCPUs (AMD EPYC).", "relaxations with the learned potential PET-MAD and D3(BJ) (127 atoms): 54 s on 8 vCPUs (AMD EPYC).", "rev-vdW-DF2 single point of a molecule in the DFT code, with a search for lower electronic states, 4 runs (2 to 3 atoms): 9 to 37 s each on 8 vCPUs (AMD EPYC, Intel Xeon).", "RPBE single point of a molecule in the DFT code, with a search for lower electronic states, 4 runs (2 to 3 atoms): 6 to 23 s each on 8 vCPUs (AMD EPYC, Intel Xeon).", "HSE06-D3(BJ) single point of a molecule in the DFT code, with a search for lower electronic states, 4 runs (2 to 3 atoms): 12 to 18 s each on 8 vCPUs (AMD EPYC, Intel Xeon).", "ωB97M-V single point of a molecule in the DFT code, with a search for lower electronic states, 4 runs (2 to 3 atoms): 30 to 64 s each on 8 vCPUs (AMD EPYC).", "rev-vdW-DF2 single point, with a search for lower electronic states (128 atoms): 45 s on 16 vCPUs (AMD EPYC).", "RPBE single point, with a search for lower electronic states (128 atoms): 39 s on 16 vCPUs (AMD EPYC).", "HSE06-D3(BJ) single point, with a search for lower electronic states (128 atoms): 20 s on one H200.", "ωB97M-V single point, with a search for lower electronic states (128 atoms): 42 s on one H200.", "rev-vdW-DF2 single points on 4 structures in the DFT code, with a search for lower electronic states (133 atoms): 418 s on 16 vCPUs (AMD EPYC 9755).", "RPBE single points on 4 structures in the DFT code, with a search for lower electronic states (133 atoms): 351 s on 16 vCPUs (AMD EPYC 9755).", "HSE06-D3(BJ) single points on 4 structures in the DFT code, with a search for lower electronic states (133 atoms): 74 s on one H100.", "ωB97M-V single points on 4 structures in the DFT code, with a search for lower electronic states (133 atoms): 197 s on one H100.", "r²SCAN+rVV10 force constants by finite differences in the DFT code, 5 runs (127 to 133 atoms): 1,125 to 2,207 s each on 16 vCPUs (AMD EPYC 9755, Intel Xeon 6975P-C).", "r²SCAN+rVV10 force constants by finite differences in the DFT code, 4 runs (2 to 3 atoms): 25 to 41 s each on 8 vCPUs (AMD EPYC)."]}